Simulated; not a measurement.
{"formula": "ZnNi9O10", "space_group": "P-1", "property": "relaxed structure and formation energy", "method": {"name": "r²SCAN+U (U = 2.4 eV on Ni)", "program": "dft", "known_error": "On oxides and halides with a U in our tests, it missed measured formation enthalpies by 0.03 eV per atom and volumes by 1% on average. Its competing phases and elements may have used any of our builds. Put on one zero, their energies agreed within 0.13 meV per atom in nine of ten, but about one magnetic run in fifty ended in another state."}, "notes": ["A learned potential took the relaxation's first steps, and DFT finished it. No distortion of lower symmetry was looked for, except any that an order of spins or orbitals brings, so the crystal may be unstable against one.", "The hull is built from a list of measured and predicted phases of these elements, in the same method. Most of those were relaxed by a learned potential and then loosely by DFT, which in a few left the potential's cell as it was.", "The energies of the metals with a U, and of O₂, F₂ and Cl₂, each have a shift that is fitted to measured formation enthalpies.", "A label such as Ni1 counts that element's sites, in the structure's order.", "The formation energy is relative to hcp Zn, Ni's fitted energy and O₂'s fitted energy.", "In our tests on oxides of divalent Mn or Ni, the gap in r²SCAN with a U was mostly too narrow, by up to 1.8 eV.", "r²SCAN+U can choose the wrong magnetic order, or give one to a crystal that really has none."], "structure": {"cell": {"a": 5.135, "b": 5.924, "c": 6.625, "alpha": 77.18, "beta": 75.09, "gamma": 73.28}, "sites": [["Zn", "1a", 0, 0, 0], ["Ni", "1c", 0, 0.5, 0], ["Ni", "2i", 0.2005, 0.3002, 0.5996], ["Ni", "2i", 0.2005, 0.7995, 0.6001], ["Ni", "2i", 0.3989, 0.6, 0.2005], ["Ni", "2i", 0.3997, 0.1002, 0.2005], ["O", "1f", 0.5, 0, 0.5], ["O", "1h", 0.5, 0.5, 0.5], ["O", "2i", 0.0997, 0.4003, 0.2999], ["O", "2i", 0.1004, 0.8993, 0.3023], ["O", "2i", 0.3017, 0.6982, 0.8987], ["O", "2i", 0.3025, 0.2012, 0.8994]], "relaxed_in": "r²SCAN+U (U = 2.4 eV on Ni)", "before_relaxation": {"source": "a calculated one from the Materials Project", "space_group": "P-1", "cell": {"a": 5.195, "b": 5.998, "c": 6.708, "alpha": 77.09, "beta": 75.02, "gamma": 73.21}, "sites": [["Zn", "1a", 0, 0, 0], ["Ni", "1c", 0, 0.5, 0], ["Ni", "2i", 0.2, 0.3008, 0.5981], ["Ni", "2i", 0.201, 0.7996, 0.5989], ["Ni", "2i", 0.3999, 0.5994, 0.2008], ["Ni", "2i", 0.4013, 0.1, 0.2001], ["O", "1f", 0.5, 0, 0.5], ["O", "1h", 0.5, 0.5, 0.5], ["O", "2i", 0.0991, 0.4005, 0.2998], ["O", "2i", 0.1005, 0.8987, 0.304], ["O", "2i", 0.3028, 0.6966, 0.8991], ["O", "2i", 0.3041, 0.2019, 0.8999]]}}, "values": {"formation_energy_eV_per_atom": -1.268, "energy_above_hull_meV_per_atom": 13, "band_gap_eV": 3.12, "density_g_per_cm3": 6.8, "volume_Å3_per_atom": 9.21, "magnetic_order": "antiferromagnetic", "kind_of_order_is_decided_in_this_method": true, "net_moment_μB_per_formula_unit": 0.0, "dimensions_of_bonding": 3, "is_polar": false, "nearest_neighbours_Å": {"Ni–O": 2.08, "Zn–O": 2.11}, "neighbours": {"Zn": "6 O at 2.11 Å [ZnO₆ octahedron]", "Ni1, Ni2, Ni3, Ni4 and Ni5": "6 O at 2.08 to 2.10 Å [NiO₆ octahedron]", "O1, O2 and O3": "6 Ni at 2.09 to 2.10 Å", "O4, O5 and O6": "5 Ni at 2.08 to 2.10 Å and 1 Zn at 2.11 Å"}, "shortest_distances_of_other_pairs_Å": {"Ni–Ni": 2.96, "Zn–Ni": 2.96}, "lowest_mixture_of_other_formulas": [{"formula": "NiO", "space_group": "Fm-3m", "share_of_atoms": 0.9, "formation_energy_eV_per_atom": -1.234, "structure_is_from": "the Materials Project"}, {"formula": "ZnO", "space_group": "P6_3mc", "share_of_atoms": 0.1, "formation_energy_eV_per_atom": -1.71, "structure_is_from": "the Materials Project"}], "energy_above_that_mixture_meV_per_atom": 13}, "notes_on_the_results": {"notes": ["Through its 6 O, Zn shares edges with 12 Ni, and corners with 6 Ni. Through its 6 O, each Ni shares edges with 1 to 2 Zn and 10 to 11 Ni, and corners with 0 to 2 Zn and 4 to 6 Ni (Ni–O–Ni 179 to 180°).", "Another structure of this formula, one from the Materials Project in space group P-1 too, lies 1 meV per atom above the crystal, which counts as a tie, and has nearly the same volume.", "Occupations of the d shells' natural orbitals, out of 1 for each spin, with U = 2.4 eV on Ni: Ni1, majority 1.00 × 3, 0.99 × 2 and minority 1.00 × 3, 0.16 × 2; Ni2, majority 1.00 × 3, 0.99 × 2 and minority 1.00 × 3, 0.16 × 2; Ni3, majority 1.00 × 3, 0.99 × 2 and minority 1.00 × 3, 0.16 × 2; Ni4, majority 1.00 × 3, 0.99 × 2 and minority 1.00 × 3, 0.16, 0.15. Other sites are left out.", "Whether the band gap is direct is left open, since the calculated cell, of 40 atoms, is nearly 20 copies of a smaller one, whose bands it folds together."]}, "run_times": {"relaxation_and_ground_state": ["The learned potential PET-OMat, first guess at the structure, which DFT may not use (20 atoms): 9 s on 4 vCPUs (AMD EPYC).", "r²SCAN+U single point, 56 runs (spin-polarised): from 6 s (20 atoms, 48 k-points, light settings) to 68 s (40 atoms, 120 k-points) on 16 vCPUs (AMD EPYC), summing to 12 min.", "r²SCAN+U single point (20 atoms, 48 k-points, light settings): 13 s on 4 vCPUs (AMD EPYC).", "r²SCAN+U relaxation, 2 runs (spin-polarised, 5 steps): 27 s (20 atoms, 60 k-points) and 28 s (40 atoms, 24 k-points) on 16 vCPUs (AMD EPYC).", "r²SCAN+U single point with band energies, 2 runs (40 atoms, 120 k-points, spin-polarised): 68 s (bands at 22 k-points) and 1.8 min (bands at 111 k-points) on 16 vCPUs (AMD EPYC).", "Together these used 4.4 vCPU-hours."]}}